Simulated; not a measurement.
{"fragment": "cyclo[CCCH2CCCHCHCH]", "formula": "C8H5", "face": "IrAl(110)", "about": "Part of a network of reactions for the thermal atomic layer deposition of IrAl on itself. The slab was cut from the crystal at rev-vdW-DF2's lattice (a = 3.006 Å), and is 6.5 Å thick, with its lowest 50% of atoms held and Al and Ir outermost. In rev-vdW-DF2 it had the lowest surface energy, by only 1 to 3%, of 8 endings of 5 low-index faces that aren't polar, each in its smallest cell, at chemical potentials midway between those of the film's equilibria with its two neighbouring solids. In rev-vdW-DF2's tests of this slab with Cl, CO and an adatom, a finer k-mesh than the energies' moved an energy of adsorption by up to 0.04 eV (2.2%), a wider cell (where the site was the same) by 0.02 eV (1.0%), and more held layers by 0.08 eV (4.1%), where the percentages are of those energies' mean size.", "method": "Plane-wave PAW DFT. rev-vdW-DF2 made the structures and vibrations, from starts that learned potentials proposed, and r²SCAN+rVV10, optB88-vdW and RPBE are single points on those structures. optB88-vdW is close kin to rev-vdW-DF2, so their agreement shows little, and RPBE has no dispersion, so it binds large fragments too weakly. A star marks what is adsorbed. Each fragment is alone in its cell on a clean face, where a film that grows is crowded and rough. Energies are electronic, with no zero-point energy unless they say so. The slab is Al32Ir32, with its lowest 32 atoms held, in a cell of 1.02 nm² by 22.5 Å, with a dipole correction. Its k-mesh is 2×2 shifted for structures and 3×3 for energies, which are extrapolated from a Gaussian smearing of 0.2 eV. Each energy had a search for lower electronic states. rev-vdW-DF2's also tested for a magnet, and the other methods have spin only where it found one. Free molecules and solids were relaxed in rev-vdW-DF2 too, in cells and meshes of their own, and each method has one cutoff for them and the slab. Atoms count as bonded within 1.22 times the sum of their covalent radii plus 0.1 Å, and hollows of different stacking aren't told apart. Wavenumbers are with the slab held still, so by the reduced mass the stretch of a bond to one of its atoms is too low, by up to about half where that atom is much the lighter.", "search": "The learned potential PET-MAD relaxed 112 starts, which were made by docking it at random sites. It then tried 96 changes to the lowest. Another learned potential relaxed 144 more starts. DFT relaxed 2 of the proposed structures.", "known_errors": ["Against 9 binding energies of H, O and small molecules on Ru, Rh and Ir, derived from measurements, the mean absolute error was 0.33 eV (29% of the mean size) in rev-vdW-DF2, 0.49 (43%) in r²SCAN+rVV10, 0.33 (29%) in optB88-vdW and 0.29 (25%) in RPBE. In rev-vdW-DF2, all of them were too strong. RPBE's error is mostly that of NH₃ and two alkanes, which it binds too weakly or not at all. In rev-vdW-DF2, 7 differences between them of over 0.2 eV (0.61 on average) were 25% off, and 100% had the right sign. So rev-vdW-DF2 missed our pass mark (0.2 eV and 25%, with differences under 50% off and 85% right in sign). Trends between faces are barely tested. No measured case had a halogen, a precursor or a large ligand, or was on Mo or a compound.", "A random 75 early fragments were searched again, about three times as hard and from another seed. In rev-vdW-DF2 that found a state over 0.1 eV lower (3% of a mean formation energy) in 6 of them, by at most 0.8 eV. The larger ones among them had had about 50 to 65 starts on PET-MAD, where later ones have 112."], "first_starts_that_became_something_else_on_PET-MAD": {"[C]1[CH2][C][C]2[CH][CH][CH][C]12*": 1, "[C]1[C][CH2][C][C]2[CH][CH]2[CH]1*": 1}, "formation_energy_eV": {"reaction": "8 CH4(g) → cyclo[CCCH2CCCHCHCH]* + 13.5 H2(g)", "rev-vdW-DF2": 9.67, "r²SCAN+rVV10": 10.66, "optB88-vdW": 9.85, "RPBE": 12.35, "range": "2.68 eV, 25% of their mean size (0.99 eV without RPBE)", "signs": "agree"}, "in_rev-vdW-DF2": {"bonded": "C to 2 Al and 1 Ir (×3); C to 1 Al and 1 Ir; C to 1 Ir", "bonds_to_the_slab_Å": {"C1–Ir(s)": [2.16], "C1–Al(s)": [2.18, 2.33], "C2–Ir(s)": [2.09], "C2–Al(s)": [2.21], "C6–Ir(s)": [2.11], "C6–Al(s)": [2.19, 2.55], "C7–Ir(s)": [2.16], "C7–Al(s)": [2.26, 2.29], "C12–Ir(s)": [2.41]}, "own_bonds_Å": {"C1–C2": 1.41, "C2–C3": 1.55, "C3–C6": 1.55, "C6–C7": 1.41, "C7–C8": 1.46, "C8–C10": 1.38, "C1–C12": 1.44, "C10–C12": 1.43}, "bader_charge_e": -1.91, "bader_charges_e": {"C1": -0.65, "C2": -0.37, "C3": 0.05, "C6": -0.4, "C7": -0.61, "C8": -0.04, "C10": -0.01, "C12": -0.06}, "work_function_eV": {"clean": 5.22, "with_it": 4.37}, "d_band_centre_of_the_bonded_atoms_when_clean_eV": -1.69, "largest_move_of_a_slab_atom_Å": 0.32, "wavenumbers_cm-1": "107 139 218 229 246 325 337 351 405 418 482 559 615 625 685 717 795 807 831 851 901 928 961 1004 1081 1096 1161 1183 1308 1329 1376 1402 1424 1456 2940 3045 3058 3060 3068", "poses_and_their_eV_above_it_on_the_structures_mesh": [["C to 2 Al and 1 Ir (×3); C to 1 Al and 1 Ir; C to 1 Ir", 0.0], ["C to 2 Al and 1 Ir (×2); C to 1 Al and 1 Ir (×2)", 0.0]], "structure_Å": "C1 0.00 0.00 1.34; C2 -0.86 1.11 1.37; C3 -0.50 2.25 2.36; H4 -1.36 2.87 2.62; H5 0.01 1.87 3.27; C6 0.48 2.95 1.39; C7 1.79 2.43 1.36; C8 2.46 1.62 2.37; H9 3.32 2.09 2.86; C10 2.10 0.34 2.76; H11 2.75 -0.15 3.49; C12 1.06 -0.46 2.19; H13 0.92 -1.45 2.65; Al(s) 0.48 1.57 -0.32; Al(s) -1.43 -0.97 0.01; Ir(s) 1.26 -0.90 -0.17; Ir(s) -2.16 1.61 -0.18; Al(s) 2.23 4.20 0.02; Ir(s) -0.42 4.04 -0.18; Ir(s) 3.08 1.69 -0.21"}, "run_times": ["a search for a fragment's poses with the learned potential PET-MAD (77 atoms): 412 s on 16 vCPUs (AMD EPYC).", "relaxations with a learned potential, and not DFT (77 atoms): 6 s on one shared H100.", "rev-vdW-DF2 relaxation of a slab, 3 runs (64 to 77 atoms): 18 to 102 s each on 16 vCPUs (AMD EPYC, Intel Xeon).", "rev-vdW-DF2 single point on a slab, with a search for lower electronic states, 3 runs (64 to 77 atoms): 18 to 246 s each on 16 vCPUs (AMD EPYC).", "r²SCAN+rVV10 single point on a slab, with a search for lower electronic states, 2 runs (64 to 77 atoms): 67 to 116 s each on 16 vCPUs (AMD EPYC).", "optB88-vdW single point on a slab, with a search for lower electronic states, 2 runs (64 to 77 atoms): 24 to 28 s each on 16 vCPUs (AMD EPYC).", "RPBE single point on a slab, with a search for lower electronic states, 2 runs (64 to 77 atoms): 18 to 37 s each on 16 vCPUs (AMD EPYC, Intel Xeon).", "rev-vdW-DF2 force constants of an adsorbate by finite differences in the DFT code, 3 runs (77 atoms): 364 to 486 s each on 16 vCPUs (Intel Xeon)."]}